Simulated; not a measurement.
{"formula": "TlAgZrCl6", "space_group": "P-31c", "property": "Bader charges", "method": {"name": "r²SCAN+rVV10, with Bader's analysis of the density", "program": "our DFT code", "known_error": "In our tests on over 100 crystals, our DFT code's and VASP's mean charges of an element differed by 0.01 e in the median, and by about 0.3 e at most, in perchlorates, where our DFT code's match a calculation with all the electrons."}, "notes": ["A Bader charge is not an oxidation state: in a salt it's usually smaller, and in an alloy it also counts how the atoms share the space.", "Our own script averages the atoms' charges, and gives any maximum of the density on a bond between two like atoms of a non-metal or metalloid to those atoms.", "The values leave out spin–orbit coupling.", "The remaining notes are on the crystal's structure and ground state.", "r²SCAN+rVV10 puts Cu's and Ag's filled d levels too high, so such a compound's gap is typically 1 to 2 eV too narrow, and can close."], "values": {"mean_charges_e": {"Tl": 0.8, "Ag": 0.65, "Zr": 2.46, "Cl": -0.65}, "mean_basin_volumes_Å3": {"Tl": 32.2, "Ag": 19.8, "Zr": 11.7, "Cl": 32.2}}, "structure": {"cell": {"a": 6.896, "c": 12.786}, "sites": [["Tl", "2b", 0, 0, 0], ["Ag", "2c", "1/3", "2/3", 0.25], ["Zr", "2d", "2/3", "1/3", 0.25], ["Cl", "12i", 0.0281, 0.3909, 0.6364]], "relaxed_in": "r²SCAN+rVV10", "starting_structure": "a calculated one from the Alexandria database"}, "ground_state": {"method": "r²SCAN+rVV10", "program": "our DFT code", "energy_above_hull_meV_per_atom": 42, "magnetic_order": "none"}, "notes_on_the_results": {"notes": ["The basins leave out 2% of the cell, where the density is under 0.001 electrons per bohr³."]}, "run_times": {"this_property": ["Our DFT code, r²SCAN+rVV10 single point with Bader charges (18 atoms, 75 k-points): 85 s on 4 vCPUs (Intel Xeon)."]}}